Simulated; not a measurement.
{"formula": "K2PmHoTe4", "space_group": "P2/m", "property": "relaxed structure and formation energy", "method": {"name": "r²SCAN+rVV10", "program": "our DFT code"}, "notes": ["A learned potential took the relaxation's first steps, and DFT finished it. No distortion of lower symmetry was looked for, except any that an order of spins or orbitals brings, so the crystal may be unstable against one.", "The values with spin–orbit coupling rest on a further run, with no atom moved. All the others leave it out. In our tests on six compounds, our DFT code and VASP differed by 0.01 eV per atom on average in the coupling's effect on the formation energy.", "The hull is built from a list of measured and predicted phases of these elements, in the same method. Most of those were relaxed by a learned potential and then loosely by DFT, which in a few left the potential's cell as it was.", "The density takes Pm's mass number as 145.", "A label such as K1 counts that element's sites, in the structure's order.", "The formation energy is relative to bcc K, double hcp Pm, hcp Ho (taken without spin, though weak 5d moments would lower that metal by about 20 meV per atom in r²SCAN with 4f frozen) and trigonal Te.", "Our list of phases has no other structure of this formula, so none was compared.", "Pm and Ho are calculated as trivalent, with their 4f electrons held in the core, so those moments and levels are left out. Their PAW files are pslibrary's, regenerated with an added f projector that was set by agreement with VASP.", "Holding 4f in the core leaves false steps in formation energy from one lanthanide to the next. The energy above the hull mostly cancels these steps. A frozen 4f shell overstates the lanthanides' contraction. In our r²SCAN tests against measured cells, insulators' volumes were typically 2% too large with Pr or Nd and 1 to 2% too small with Dy to Tm, against 0.5% too large with Y, La or Lu.", "Promethium has no stable isotope, so this crystal is radioactive.", "The gap in r²SCAN+rVV10 is typically 20 to 30% too narrow, by our tests.", "With spin–orbit coupling a gap in r²SCAN+rVV10 is usually too narrow, so it needn't be nearer the real one than the gap without.", "Its values with spin–orbit coupling are our DFT code's without it, plus the changes that VASP finds in r²SCAN, since our DFT code can't add it with our PAW files that hold 4f electrons in the core."], "values": {"formation_energy_eV_per_atom": -1.658, "energy_above_hull_meV_per_atom": 3, "band_gap_eV": 1.5, "gap_is_direct": true, "least_direct_gap_eV": 1.5, "density_g_per_cm3": 5.26, "volume_Å3_per_atom": 35.47, "magnetic_order_without_4f_moments": "none", "formation_energy_with_spin_orbit_eV_per_atom": -1.644, "band_gap_with_spin_orbit_eV": 1.2, "least_direct_gap_with_spin_orbit_eV": 1.2, "dimensions_of_bonding": 3, "is_polar": false, "nearest_neighbours_Å": {"Ho–Te": 3.09, "Pm–Te": 3.15, "K–Te": 3.45}, "neighbours": {"K1": "6 Te at 3.51 Å [KTe₆ octahedron, angles 80 to 100°]", "K2": "6 Te at 3.45 Å [KTe₆ octahedron, angles 79 to 101°]", "Pm": "6 Te at 3.15 Å [PmTe₆ octahedron, angles 87 to 93°]", "Ho": "6 Te at 3.09 Å [HoTe₆ octahedron, angles 87 to 93°]", "Te1": "1 Ho at 3.09 Å, 2 Pm at 3.15 Å and 3 K (2 at 3.45 and 1 at 3.51 Å)", "Te2": "2 Ho at 3.09 Å, 1 Pm at 3.15 Å and 3 K (1 at 3.45 and 2 at 3.51 Å)"}, "lowest_mixture_of_other_formulas": [{"formula": "KHoTe2", "space_group": "R-3m", "share_of_atoms": 0.5, "formation_energy_eV_per_atom": -1.648, "structure_is_by_analogy": true}, {"formula": "KPmTe2", "space_group": "R-3m", "share_of_atoms": 0.5, "formation_energy_eV_per_atom": -1.674, "structure_is_by_analogy": true}], "energy_above_that_mixture_meV_per_atom": 3}, "structure": {"cell": {"a": 7.789, "b": 4.494, "c": 8.511, "beta": 107.75}, "sites": [["K", "1a", 0, 0, 0], ["K", "1e", 0.5, 0.5, 0], ["Pm", "1f", 0, 0.5, 0.5], ["Ho", "1g", 0.5, 0, 0.5], ["Te", "2m", 0.2449, 0, 0.7153], ["Te", "2n", 0.269, 0.5, 0.2881]], "relaxed_in": "r²SCAN+rVV10", "before_relaxation": {"source": "a calculated one from the Alexandria database", "space_group": "P2/m", "cell": {"a": 7.859, "b": 4.537, "c": 8.654, "beta": 107.59}, "sites": [["K", "1a", 0, 0, 0], ["K", "1e", 0.5, 0.5, 0], ["Pm", "1f", 0, 0.5, 0.5], ["Ho", "1g", 0.5, 0, 0.5], ["Te", "2m", 0.2434, 0, 0.712], ["Te", "2n", 0.2699, 0.5, 0.2911]]}}, "notes_on_the_results": {"notes": ["Through its 6 Te, Pm shares edges with 2 Pm and 4 Ho. Through its 6 Te, Ho shares edges with 4 Pm and 2 Ho. That count leaves out K.", "No moments survive from a start with parallel spins.", "The band gap is direct, at Γ. The conduction bands are as low at the zone-boundary point k = (0.5, 0.5, −0.5), to within 0.01 eV. Here k is in the reciprocal axes of the conventional cell.", "In VASP's r²SCAN, the gap with spin–orbit coupling is 1.24 eV, against 1.54 eV without it. Its band edges weren't searched for again with spin–orbit coupling, so its gap with that may be too wide."], "on_the_method": {"known_error": "On compounds with a large volume per atom in our tests, it missed measured formation enthalpies by 0.06 eV per atom and volumes by 1.7% on average. Its competing phases and elements may have used any of our builds. Put on one zero, their energies agreed within 0.13 meV per atom in nine of ten, but about one magnetic run in fifty ended in another state."}}, "run_times": {"relaxation_and_ground_state": ["The learned potential PET-OMat, first guess at the structure, which DFT may not use (8 atoms): 11 s on 4 vCPUs (AMD EPYC).", "Our DFT code, r²SCAN+rVV10 single point (8 atoms, 32 k-points, spin-polarised): 13 s on 4 vCPUs (Intel Xeon).", "Our DFT code, r²SCAN+rVV10 relaxation (8 atoms, 32 k-points, 6 steps): 33 s on 4 vCPUs (Intel Xeon).", "Our DFT code, r²SCAN+rVV10 relaxation (8 atoms, 140 k-points, 3 steps): 13 s on 16 vCPUs (Intel Xeon).", "Our DFT code, r²SCAN+rVV10 single point with band energies (8 atoms, 32 k-points, bands at 96 k-points): 10 s on 16 vCPUs (Intel Xeon).", "Our DFT code, r²SCAN+rVV10 single point with band energies (8 atoms, 32 k-points, bands at 21 k-points): 29 s on 4 vCPUs (Intel Xeon)."]}}